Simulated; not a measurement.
{"formula": "Pb3In2Cl8", "space_group": "C2/m", "property": "refractive index and optical absorption", "method": {"name": "r²SCAN with spin–orbit coupling, by independent particles, with the shift that would give HSE06's gap without the coupling, and without excitons, local fields or phonons", "program": "dft", "known_error": "In our tests it missed 15 measured gaps of compounds of Tl, Pb or Bi by 0.4 eV on average, mostly too low, and eight refractive indices were 4% too high."}, "notes": ["Each transition is smeared by 0.1 eV, which limits how well an onset is placed.", "Local fields would lower the index and the absorption most for light polarised perpendicular to its layers. In our tests on four layered semiconductors, that index less the one within the layers was 0.2 to 0.6 too high, so a large birefringence may be half the real one, and a small one many times too small or of the wrong sign.", "In our tests on five halides of Tl or Pb, HSE06's gap with the coupling was 0.4 to 1.0 eV narrower than the measured one.", "The remaining notes are on the crystal's structure and ground state.", "Without spin–orbit coupling, the gap in r²SCAN+rVV10 of a halide of Tl or Pb is typically about 10% too narrow.", "With spin–orbit coupling a gap in r²SCAN+rVV10 is usually too narrow, so it needn't be nearer the real one than the gap without."], "structure": {"cell": {"a": 14.33, "b": 8.518, "c": 7.27, "beta": 89.73}, "sites": [["Pb", "2a", 0, 0, 0], ["Pb", "4h", 0, 0.2576, 0.5], ["In", "4i", 0.2802, 0, 0.9965], ["Cl", "4i", 0.1117, 0, 0.3327], ["Cl", "4i", 0.385, 0, 0.6462], ["Cl", "8j", 0.1111, 0.2431, 0.8296]], "relaxed_in": "r²SCAN+rVV10", "starting_structure": "a calculated one from the Alexandria database"}, "values": {"refractive_index_at_long_wavelengths": 2.07, "electronic_permittivity": 4.29, "refractive_index_at_589_nm": 2.22, "refractive_index_at_589_nm_by_polarisation": {"along b": 2.2, "at 12° from c": 2.2, "at 12° from a": 2.25}, "birefringence_at_long_wavelengths": 0.016, "birefringence_at_589_nm": 0.05, "abbe_number": null, "onset_of_direct_absorption_at_1_per_μm_eV": 2.51, "onset_above_band_gap_eV": 0.06, "onset_of_direct_absorption_at_10_per_μm_eV": 3.21, "direct_absorption_at_589_nm_per_μm": 0, "efficiency_of_an_ideal_solar_cell_0.5_μm_thick_by_direct_absorption_percent": 11.6}, "ground_state": {"method": "r²SCAN+rVV10", "program": "dft", "energy_above_hull_meV_per_atom": 100, "magnetic_order": "none"}, "notes_on_the_results": {"notes": ["Every transition is moved up by 0.39 eV, which without the coupling would make the least direct gap 2.85 eV, as in HSE06. The coupling narrows r²SCAN's least direct gap by 0.40 eV, to 2.05 eV, which the shift makes 2.44 eV. It narrows r²SCAN's band gap by 0.40 eV, and the same change turns the 2.85 eV in HSE06 into 2.44 eV.", "Some polarisation reaches 1 per μm at 2.45 eV, and at 2.86 eV all of them do, a spread of 0.41 eV. The first polarisation lies at 7° from a and the last along b, 90° apart.", "Up to 9 eV, the mean ε₂, smoothed by 0.1 eV, has peaks of 3.0 at 3.6 eV, 4.9 at 4.6 eV, 7.1 at 5.7 eV and 5.1 at 6.7 eV.", "The mean index rises by 0.1713 from 656 to 486 nm, for an Abbe number of 7.1, which doesn't count, since the crystal absorbs at or near those wavelengths.", "Sunlight (AM1.5G) offers 6.9 mA/cm² above the band gap of 2.44 eV, of which a film 500 nm thick on a mirror, with no reflection at its front, absorbs 5.9. With only the radiative loss of a perfect absorber with that gap, a film's efficiency would be 11.6%.", "Without the coupling, by the same functional and shift, absorption would reach 1 per μm at 2.93 eV, which is 0.08 eV above its band gap of 2.85 eV; the spread between polarisations would be 0.48 eV; the index at 589 nm would be 2.13; the Abbe number would be 11.9; a film's efficiency would be 5.1%."]}, "run_times": {"this_property": ["r²SCAN single point, 2 runs (13 atoms): 12 s (24 k-points) and 31 s (90 k-points) on 4 vCPUs (Intel Xeon).", "r²SCAN single point with band energies (13 atoms, 24 k-points, bands at 65 k-points): 13 s on 16 vCPUs (Intel Xeon).", "r²SCAN single point with band energies (13 atoms, 24 k-points, bands at 5 k-points): 14 s on 4 vCPUs (Intel Xeon).", "HSE06 single point with band energies (13 atoms, 36 k-points, bands at 3 k-points): 30 s on 32 vCPUs (Intel Xeon).", "r²SCAN+SOC single point with band energies (13 atoms, 24 k-points, with a search for the band edges over many further k-points): 20 s on 16 vCPUs (Intel Xeon).", "r²SCAN+SOC single point with independent-particle optics (13 atoms, 64 k-points, 512-point k-mesh for the optics, 276 bands): 3.1 min on 16 vCPUs (AMD EPYC).", "r²SCAN single point with independent-particle optics (13 atoms, 64 k-points, 512-point k-mesh for the optics, 138 bands): 31 s on 16 vCPUs (AMD EPYC).", "r²SCAN single point with independent-particle optics (13 atoms, 48 k-points, 12-point k-mesh for the optics, 138 bands, k·p interpolation between the k-points): 1.9 min on 4 vCPUs (Intel Xeon).", "Together these used 94 vCPU-minutes."]}}